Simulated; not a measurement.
{"formula": "Sc6Co2Sb", "space_group": "Immm", "property": "relaxed structure and formation energy", "method": {"name": "r²SCAN", "program": "dft", "known_error": "On magnetic metals in our tests, it missed measured formation enthalpies by 0.08 eV per atom and volumes by 2% on average. Its competing phases and elements may have used any of our builds. Put on one zero, their energies agreed within 0.13 meV per atom in nine of ten, but about one magnetic run in fifty ended in another state."}, "notes": ["A learned potential took the relaxation's first steps, and DFT finished it. No distortion of lower symmetry was looked for, except any that an order of spins or orbitals brings, so the crystal may be unstable against one.", "The values with spin–orbit coupling rest on a further run, with no atom moved and the spins started along c. All the others leave it out.", "The hull is built from a list of measured and predicted phases of these elements, in the same method. Most of those were relaxed by a learned potential and then loosely by DFT, which in a few left the potential's cell as it was.", "In our tests the cohesive energies of 22 transition metals missed by 0.4 eV per atom on average, and a compound carries its elements' errors in proportion.", "The states at the Fermi level are averaged over about 0.1 eV.", "A label such as Sc1 counts that element's sites, in the structure's order.", "The formation energy is relative to hcp Sc (ferromagnetic in r²SCAN, unlike the real metal; the moments lower that metal by about 40 meV per Sc atom), ferromagnetic fcc Co (lower in r²SCAN than its usual form) and rhombohedral Sb.", "Our list of phases has no other structure of this formula, so none was compared.", "r²SCAN puts the magnetic metals Cr, Fe and Co too low in energy beside many of their compounds, so one that has been made can seem unstable, most of all where that element is among its competing phases. In our tests, the formation energies of CoSb, Co₂P, Zr₂Co, HfCo₂, FeGe, FeSi and Cr₃Si lay about 0.1 to 0.2 eV per atom above measured ones, but those of Pt's alloys with Cr or Fe (CrPt₃, FePt, FePt₃ and Fe₃Pt) lay about as far below."], "caution": "Some of these results are doubtful; see the notes after them.", "values": {"formation_energy_eV_per_atom": -0.389, "energy_above_hull_meV_per_atom": 46, "cohesive_energy_eV_per_atom": 4.41, "band_gap_eV": 0.0, "states_at_fermi_level_per_eV_per_atom": 0.62, "unenhanced_sommerfeld_coefficient_mJ_per_K2_per_mol_of_atoms": 1.47, "density_g_per_cm3": 4.65, "volume_Å3_per_atom": 20.21, "magnetic_order": "antiferromagnetic", "kind_of_order_is_decided_in_this_method": true, "net_moment_μB_per_formula_unit": 0.0, "formation_energy_with_spin_orbit_eV_per_atom": -0.388, "band_gap_with_spin_orbit_eV": 0.0, "states_at_fermi_level_with_spin_orbit_per_eV_per_atom": 0.62, "dimensions_of_bonding": 3, "is_polar": false, "nearest_neighbours_Å": {"Co–Co": 2.18, "Sc–Co": 2.45, "Sc–Sb": 2.9}, "neighbours": {"Sc1": "2 Co at 2.45 and 2.86 Å, 2 Sb at 2.90 and 3.11 Å and 8 Sc at 3.08 to 3.45 Å", "Sc2": "3 Co (1 at 2.54 and 2 at 2.72 Å), 10 Sc at 3.08 to 3.45 Å and 1 Sb at 3.20 Å", "Sc3": "3 Co (2 at 2.76 and 1 at 2.89 Å), 2 Sb at 3.01 and 3.39 Å and 9 Sc at 3.23 to 3.42 Å", "Co1": "8 Sc (2 at 2.45, 4 at 2.72 and 2 at 2.89 Å), 1 Co at 2.76 Å and 1 Sb at 3.07 Å", "Co2": "1 Co at 2.18 Å and 8 Sc (2 at 2.54, 4 at 2.76 and 2 at 2.86 Å)", "Sb1": "12 Sc (4 at 3.11, 4 at 3.20 and 4 at 3.39 Å) [icosahedron]", "Sb2": "8 Sc (4 at 2.90 and 4 at 3.01 Å) and 2 Co at 3.07 Å"}, "lowest_mixture_of_other_formulas": [{"formula": "Sc12Co5Sb", "space_group": "Immm", "share_of_atoms": 0.8, "formation_energy_eV_per_atom": -0.318, "structure_is_from": "Alexandria"}, {"formula": "Sc2Sb", "space_group": "P4/nmm", "share_of_atoms": 0.2, "formation_energy_eV_per_atom": -0.899, "structure_is_from": "the Materials Project"}], "energy_above_that_mixture_meV_per_atom": 46}, "structure": {"cell": {"a": 8.881, "b": 8.889, "c": 9.216}, "sites": [["Sc", "8l", 0, 0.2838, 0.2352], ["Sc", "8m", 0.1901, 0, 0.1763], ["Sc", "8n", 0.2834, 0.3143, 0], ["Co", "4g", 0, 0.1551, 0], ["Co", "4i", 0, 0, 0.3816], ["Sb", "2b", 0, 0.5, 0.5], ["Sb", "2d", 0.5, 0, 0.5]], "relaxed_in": "r²SCAN", "before_relaxation": {"source": "a calculated one from the Alexandria database", "space_group": "Immm", "cell": {"a": 8.812, "b": 8.875, "c": 9.339}, "sites": [["Sc", "8l", 0, 0.2862, 0.2364], ["Sc", "8m", 0.1901, 0, 0.1762], ["Sc", "8n", 0.2849, 0.3133, 0], ["Co", "4g", 0, 0.1568, 0], ["Co", "4i", 0, 0, 0.3798], ["Sb", "2b", 0, 0.5, 0.5], ["Sb", "2d", 0.5, 0, 0.5]]}}, "notes_on_the_results": {"notes": ["DFT often gives a metal weak moments that the real one lacks, so this one's may not be real."]}, "run_times": {"relaxation_and_ground_state": ["The learned potential PET-OMat, first guess at the structure, which DFT may not use (18 atoms): 13 s on 4 vCPUs (AMD EPYC).", "r²SCAN single point, 2 runs (18 atoms): 13 s (5×5×5 k-mesh, light settings) and 21 s (3×3×3 k-mesh, spin-polarised) on 4 vCPUs (AMD EPYC).", "r²SCAN single point, 12 runs (spin-polarised): from 20 s (18 atoms, 144 k-points, light settings) to 3.6 min (36 atoms, 128 k-points) on 16 vCPUs, summing to 13 min.", "r²SCAN relaxation (18 atoms, 108 k-points, spin-polarised, 6 steps): 60 s on 16 vCPUs (AMD EPYC).", "r²SCAN single point (36 atoms, 72 k-points, spin-polarised, light settings): 2.2 min on 16 vCPUs (AMD EPYC).", "r²SCAN single point with band energies (36 atoms, 128 k-points, bands at 103 k-points, spin-polarised): 4.8 min on 16 vCPUs (AMD EPYC).", "r²SCAN single point with density of states (36 atoms, 30 k-points, 240-point k-mesh for the density of states, spin-polarised): 2.2 min on 16 vCPUs (AMD EPYC).", "r²SCAN+SOC single point with density of states (36 atoms, 30 k-points, 240-point k-mesh for the density of states): 8.2 min on 16 vCPUs (AMD EPYC).", "Together these used 8.4 vCPU-hours."]}}